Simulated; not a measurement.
{"formula": "NbVB4", "space_group": "P6/mmm", "property": "relaxed structure and formation energy", "method": {"name": "r²SCAN", "program": "dft", "known_error": "On alloys and other crystals with few anions or none in our tests, it missed measured formation enthalpies by 0.05 eV per atom and volumes by 1.5% on average. Its competing phases and elements may have used any of our builds. Put on one zero, their energies agreed within 0.13 meV per atom in nine of ten, but about one magnetic run in fifty ended in another state."}, "notes": ["A learned potential took the relaxation's first steps, and DFT finished it. No distortion of lower symmetry was looked for, except any that an order of spins or orbitals brings, so the crystal may be unstable against one.", "The hull is built from a list of measured and predicted phases of these elements, in the same method. Most of those were relaxed by a learned potential and then loosely by DFT, which in a few left the potential's cell as it was.", "In our tests the cohesive energies of 22 transition metals missed by 0.4 eV per atom on average, and a compound carries its elements' errors in proportion.", "The states at the Fermi level are averaged over about 0.1 eV.", "The formation energy is relative to bcc Nb, bcc V and α-rhombohedral B.", "Our list of phases has no other structure of this formula, so none was compared.", "The relaxed crystal is itself among the listed phases, one from the Materials Project."], "values": {"formation_energy_eV_per_atom": -0.752, "energy_above_hull_meV_per_atom": 15, "cohesive_energy_eV_per_atom": 6.73, "band_gap_eV": 0.0, "states_at_fermi_level_per_eV_per_atom": 0.37, "unenhanced_sommerfeld_coefficient_mJ_per_K2_per_mol_of_atoms": 0.87, "density_g_per_cm3": 6.09, "volume_Å3_per_atom": 8.5, "magnetic_order": "none", "dimensions_of_bonding": 3, "is_polar": false, "nearest_neighbours_Å": {"B–B": 1.76, "V–B": 2.31, "Nb–B": 2.43}, "neighbours": {"Nb": "12 B at 2.43 Å, 6 Nb at 3.05 Å and 2 V at 3.17 Å", "V": "12 B at 2.31 Å, 6 V at 3.05 Å and 2 Nb at 3.17 Å", "B": "3 B at 1.76 Å, 3 V at 2.31 Å and 3 Nb at 2.43 Å"}, "lowest_mixture_of_other_formulas": [{"formula": "Nb5B12", "space_group": "R-3m", "share_of_atoms": 0.567, "formation_energy_eV_per_atom": -0.719, "structure_is_from": "our own calculations"}, {"formula": "V2B3", "space_group": "Cmcm", "share_of_atoms": 0.333, "formation_energy_eV_per_atom": -0.848, "structure_is_from": "the Materials Project"}, {"formula": "VB2", "space_group": "P6/mmm", "share_of_atoms": 0.1, "formation_energy_eV_per_atom": -0.774, "structure_is_from": "the Materials Project"}], "energy_above_that_mixture_meV_per_atom": 15}, "structure": {"cell": {"a": 3.05, "c": 6.332}, "sites": [["Nb", "1a", 0, 0, 0], ["V", "1b", 0, 0, 0.5], ["B", "4h", "1/3", "2/3", 0.2649]], "relaxed_in": "r²SCAN", "before_relaxation": {"source": "a calculated one from the Materials Project", "space_group": "P6/mmm", "cell": {"a": 3.055, "c": 6.363}, "sites": [["Nb", "1a", 0, 0, 0], ["V", "1b", 0, 0, 0.5], ["B", "4h", "1/3", "2/3", 0.2659]]}}, "notes_on_the_results": {"notes": ["No lower state came from starting with parallel or opposed spins."]}, "run_times": {"relaxation_and_ground_state": ["r²SCAN single point, 9 runs: from 4 s (6 atoms, 864 k-points, light settings) to 16 s (12 atoms, 432 k-points, spin-polarised, light settings) on 4 vCPUs, summing to 78 s.", "r²SCAN relaxation, 2 runs (6 atoms, 5 steps): 7 s (864 k-points) and 9 s (2,048 k-points) on 4 vCPUs (Intel Xeon 6975P-C).", "r²SCAN single point with band energies (6 atoms, 1,183 k-points, bands at 308 k-points): 3 s on one H100 GPU.", "Together these used 6.3 vCPU-minutes and 3 s of an H100."]}}